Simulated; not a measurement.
{"reaction": "[CeF₃(H₂O)₄] + F⁻ ⇌ [CeF₄(H₂O)₃]⁻ + H₂O", "what": "Binding of F⁻, to give Ce(III) with 4 × fluoride, at a net charge of −1", "ligand": {"name": "fluoride", "as_a_neutral_molecule": "HF", "SMILES_without_its_movable_protons,_and_with_its_donors_numbered": "[F-:1]"}, "about": "An equilibrium in water at 25 °C and infinite dilution, of the sort that decides what wet etches, cleans and polishes dissolve and keep in solution. A complex here has one central atom, and is given in its lowest form found, with whatever number of bound waters that has. Ions and ligands are crossed to fill series, so many of these species would really precipitate, polymerise or react further, or form too slowly to be seen, and none of that is considered.", "series": ["Binding of F⁻, to give M(III) with 4 × fluoride, at a net charge of −1", "Binding of L, with a charge of −1, to give Ce(III) with 4 × L, at a net charge of −1", "Binding of F⁻, to give Ce(III) with n × fluoride, at a net charge of +3 − n"], "method": {"solvent": "There are two models of the water, both inside a continuum. The fuller one gives each solute 12 explicit outer waters, beyond any that are bound to its centre. The other has no outer waters. The continuum has no hydrogen bonds, and hydrates small or highly charged ions too weakly, so without outer waters a reaction that neutralises charge is often too favourable by many powers of ten.", "structures": "The learned potential OrbMol-v2, with a cheap continuum and corrections from DFT, searched the number of bound waters, the donors, the protons' places, the shape and the conformation. The lowest forms were then relaxed in B3LYP-D4 by PySCF, in C-PCM water with SMD's radii, with def2-SVP on H to F, def2-TZVP on heavier atoms (less the main groups' f functions), and diffuse functions on N, chalcogens and halogens. They were ranked by their free energy in ωB97M-V, the main method, less 8 kJ/mol for each bound water, which is our estimate of its gain from outer waters. The lowest was given outer waters, as were any close second and any likely form with one or two more bound waters, which may last only among outer ones. The lowest of those was then taken, by that method and the potential's vibrations, or by DFT's own where those were in doubt. It's used in every method. The model with no outer waters uses the form from which that cluster was begun, which needn't be its own lowest. Except under its clusters, a species is described below as it is with no outer waters.", "outer_waters": "The learned potential searched about 250 arrangements of the outer waters on that form, and B3LYP-D4 relaxed the whole of the likeliest cluster in which the solute keeps its protons and ligands. Its vibrations are from one-sided differences of DFT's forces, less the potential's estimate of their anharmonic error. A solute X has the chemical potential of X(H₂O)₁₂, less that of (H₂O)₁₂ at a twelfth of the liquid's concentration. One minimum so stands for the liquid's many arrangements. Bound waters may come off as it relaxes, which leaves more than 12 outer ones, and those further ones are subtracted at water's own chemical potential. The solute's conformation isn't searched again among the waters, so it may keep an inner hydrogen bond that they would really open. A free ligand, or an ion with only water's ligands, usually has the mean of two or three independent searches. Any CCSD(T) value with outer waters is ωB97M-V's, plus what CCSD(T) changes in the reaction without them, in which each proton is for this counted as H₃O⁺ less H₂O. There is none if a species has another form among the waters.", "free_energies": "All methods share the terms for nuclear motion: a rigid rotor with B3LYP-D4's unscaled harmonic vibrations, from differences of its forces, with Grimme's free-rotor entropy for modes under about 100 cm⁻¹. Small imaginary wavenumbers, which waters' nearly free turns often give, count as real. The terms include the spin's multiplicity and the symmetry number, which for a complex and its clusters is that of its donors on the nearest ideal polyhedron, halved if it's chiral and its ligand isn't. A linear complex has the whole molecule's, if that is larger. Other forms, conformers and orbital degeneracy aren't counted. Solutes are at 1 mol/L, and water is the pure liquid.", "stand_ins": "So it searched again, with a closed-shell element standing in for the centre, for the forms and outer waters of [CeF₃(H₂O)₄], and for the forms and outer waters of [CeF₄(H₂O)₃]⁻. DFT relaxed both results with the real element, and the second was taken if it was clearly lower or a new form.", "energies": "Final energies are single points by PySCF, in the def2-TZVPD basis with density fitting, in SMD's continuum of water at 25 °C, with SMD18's radii for Br and I and at least 2 Å for each metal. Elements past Kr have def2's scalar-relativistic core potentials, and there is no other relativity, no spin–orbit coupling and no counterpoise correction. The second continuum is C-PCM, with 1.2 times the van der Waals radii (1.32 Å for H, and at least 2.4 Å for metals) and no surface tensions. The values in a vacuum are on the same structures. There most ions with two or more negative charges don't bind their last electrons, which only the basis holds in. Ce has def2-TZVP, with no diffuse functions. Open shells are unrestricted. Several fillings of the centre's open shell were tried where its levels lie close. ", "water": "With outer waters, a water molecule's chemical potential is the step from (H₂O)₁₂ to (H₂O)₁₃, by the means of about 16 searches of each. Without them, it's that of one molecule in the continuum, at 55.34 mol/L.", "properties": "Charges, spins and Wiberg's bond orders are of ωB97M-V's orbitals in SMD, in intrinsic atomic orbitals that are built on the free atoms' Hartree–Fock orbitals. The frontier levels are that calculation's too, where the lowest empty one is often a diffuse state, and the dipole is about the centre of mass.", "tests": "Of 464 species that were searched again with twice the starts, 13 came out over 14 kJ/mol lower with outer waters, which is 2.5 powers of ten in a constant, and 13 as much higher. The largest fall was 25 kJ/mol. Of 925 searches of outer waters on ions that had several, 1 ended over 25 kJ/mol above their middle one, or the lower of two. Such a stray is left out, but wouldn't be noticed in a complex with a ligand, which nearly always has only one. In 189 reactions with no outer waters, ωB97M-V/def2-QZVPPD was 2.9 kJ/mol from the main method on average (4.2% of their free energies' mean size). In 189 reactions with no outer waters, ωB97M-V by Psi4 was 0.9 kJ/mol from the main method on average (1.3% of their free energies' mean size).", "runs": "The runs below include those on rival forms, whose warnings needn't apply to the forms that are used."}, "results": [{"model": "with 12 outer waters", "equation": "[CeF₃(H₂O)₄] + F⁻ ⇌ [CeF₄(H₂O)₃]⁻ + H₂O", "known_error": "Against 553 binding constants that were measured, or follow from measured constants, ωB97M-V's values with 12 outer waters were 2.5 powers of ten off on average (50% of their mean size), with a mean error of +1.8. The other methods' average misses were: PBE0-D3(BJ) 3.3, r²SCAN-D4 2.9, CCSD(T) 2.5 (on 131). Between like-charged cases that differ only in the ion or the ligand, the 2741 changes were off by 67% of their measured mean size, and 92% of the 1754 of a power of ten or more had the right sign. Within one oxidation state, the 2708 changes were off by 67% of their measured mean size, and 92% of the 1736 of a power of ten or more had the right sign. The check of ωB97M-V, whose marks were 2 powers of ten, 50% and 85%, was missed. For the 270 with a ligand that we class, like this one, as binding by one donor, the mean error was +0.3, with a standard deviation of 1.9. For the 16 with this case's charges, the mean error was −0.1, with a standard deviation of 2.0. For the 12 with this ion, the mean error was +1.8, with a standard deviation of 2.0. For the 44 with this ligand, the mean error was +0.1, with a standard deviation of 1.5.", "scatter": "Independent searches of one solute's outer waters scatter by about 6 kJ/mol, which here is a standard deviation of about 1.5 in the value.", "log₁₀ K of binding": {"ωB97M-V": -0.4, "PBE0-D3(BJ)": -1.0, "r²SCAN-D4": -0.3}, "agreement": "The 3 methods agree in sign, and span 0.7. They share the structures and the model of the water, whose errors aren't in that spread."}, {"model": "with no outer waters", "equation": "[CeF₃(H₂O)₄] + F⁻ ⇌ [CeF₄(H₂O)₃]⁻ + H₂O", "known_error": "Against 553 binding constants that were measured, or follow from measured constants, ωB97M-V's values with no outer waters were 9.3 powers of ten off on average (185% of their mean size), with a mean error of +9.3. The other methods' average misses were: PBE0-D3(BJ) 10.0, r²SCAN-D4 10.1, LC-ωPBE-D3(BJ) 10.4, CCSD(T) 9.1 (on 188). Between like-charged cases that differ only in the ion or the ligand, the 2741 changes were off by 121% of their measured mean size, and 93% of the 1754 of a power of ten or more had the right sign. Within one oxidation state, the 2708 changes were off by 120% of their measured mean size, and 93% of the 1736 of a power of ten or more had the right sign. The check of ωB97M-V, whose marks were 2 powers of ten, 50% and 85%, was missed. For the 270 with a ligand that we class, like this one, as binding by one donor, the mean error was +6.9, with a standard deviation of 5.1. For the 16 with this case's charges, the mean error was +8.7, with a standard deviation of 4.2. For the 12 with this ion, the mean error was +8.8, with a standard deviation of 4.4. For the 44 with this ligand, the mean error was +14.4, with a standard deviation of 3.7.", "log₁₀ K of binding": {"ωB97M-V": 9.9, "PBE0-D3(BJ)": 10.3, "r²SCAN-D4": 11.4, "LC-ωPBE-D3(BJ)": 9.3}, "agreement": "The 4 methods agree in sign, and span 2.1, or 21% of ωB97M-V's value. They share the structures and the model of the water, whose errors aren't in that spread.", "in_another_continuum": {"ωB97M-V in C-PCM": 11.3}}], "free_energy's_parts_kJ_per_mol": {"ωB97M-V energy in a vacuum": -342.1, "ωB97M-V SMD solvation": 280.9, "B3LYP-D4 nuclear motion, with spin and symmetry": 4.5, "total with no outer waters": -56.7, "ωB97M-V change to the model with outer waters": 59.2, "total with 12 outer waters": 2.6}, "species": [{"species": "[CeF₃(H₂O)₄]", "spin": "doublet", "spins_tried": ["doublet"], "ωB97M-V_⟨S²⟩": 0.751, "coordination_number": 7, "shape": "distorted pentagonal bipyramidal", "opposite_each_other": ["F and H₂O", "F and H₂O"], "bonds_to_the_centre": [{"donor": "F", "B3LYP-D4_lengths_Å": [2.227, 2.231, 2.283], "ωB97M-V_bond_orders": [0.68, 0.67, 0.58]}, {"donor": "H₂O", "B3LYP-D4_lengths_Å": [2.662, 2.682, 2.686, 2.796], "ωB97M-V_bond_orders": [0.24, 0.24, 0.23, 0.18]}], "ωB97M-V_charges_e": {"Ce": 1.41, "F, on average": -0.62, "H₂O, on average": 0.11}, "ωB97M-V_spin_on_the_centre": 1.01, "most_positive_proton": {"on": "O", "ωB97M-V_charge_e": 0.426, "B3LYP-D4_bond_length_Å": 0.97}, "ωB97M-V_levels_eV": {"highest filled": -8.02, "lowest empty": 0.379}, "ωB97M-V_dipole_D": 18.84, "ωB97M-V_SMD_solvation_energy_kJ_per_mol": -265.6, "B3LYP-D4_zero_point_energy_kJ_per_mol": 254.0, "symmetry_number": 1, "searched": {"relaxations by the learned potential": 699, "constitutions ranked by DFT": 38, "forms that DFT began to relax": 22}, "other_forms": [{"form": "[CeF₃(H₂O)₃]", "spin": "doublet", "shape": "octahedral", "donors": {"F": 3, "H₂O": 3}, "free_energy_above_it_with_no_outer_waters_kJ_per_mol": {"ωB97M-V": -4.1, "PBE0-D3(BJ)": -8.4, "r²SCAN-D4": -1.9, "LC-ωPBE-D3(BJ)": -10.4}}, {"form": "[CeF₃(H₂O)₂]", "spin": "doublet", "shape": "trigonal bipyramidal", "donors": {"F": 3, "H₂O": 2}, "free_energy_above_it_with_no_outer_waters_kJ_per_mol": {"ωB97M-V": -5.0, "PBE0-D3(BJ)": -12.9, "r²SCAN-D4": -2.1, "LC-ωPBE-D3(BJ)": -15.5}}], "forms_compared_with_outer_waters": {"about": "Each is from its own search, and as DFT left it. Their free energies are by ωB97M-V and B3LYP-D4's vibrations, since the learned potential's were in doubt here.", "forms": [{"form": "[CeF₃(H₂O)₄]", "spin": "doublet", "shape": "pentagonal bipyramidal", "donors": {"F": 3, "H₂O": 4}, "free_energy_kJ_per_mol": 0}, {"form": "[CeF₃(H₂O)₄]", "spin": "doublet", "shape": "capped trigonal prismatic", "donors": {"F": 3, "H₂O": 4}, "free_energy_kJ_per_mol": 12}, {"form": "[CeF₃(H₂O)₃]", "spin": "doublet", "shape": "octahedral", "donors": {"F": 3, "H₂O": 3}, "free_energy_kJ_per_mol": 18}]}, "its_clusters_with_outer_waters": [{"hydrogen_bonds_given_to_the_outer_waters": 7, "hydrogen_bonds_taken_from_them": 9, "ωB97M-V_charge_on_them_e": -0.1, "B3LYP-D4_bonds_to_the_centre_Å": {"F": [2.288, 2.303, 2.329], "H₂O": [2.626, 2.639, 2.65, 2.703]}, "ωB97M-V_chemical_potential_less_that_with_no_outer_waters_kJ_per_mol": -35.6}]}, {"species": "F⁻", "spin": "singlet", "ωB97M-V_most_negative_donor's_charge_e": -1.0, "ωB97M-V_levels_eV": {"highest filled": -10.196, "lowest empty": 3.901}, "ωB97M-V_dipole_D": 0.0, "ωB97M-V_SMD_solvation_energy_kJ_per_mol": -358.7, "B3LYP-D4_zero_point_energy_kJ_per_mol": 0.0, "symmetry_number": 1, "its_clusters_with_outer_waters": [{"hydrogen_bonds_given_to_the_outer_waters": 0, "hydrogen_bonds_taken_from_them": 5, "ωB97M-V_charge_on_them_e": -0.36, "ωB97M-V_chemical_potential_less_that_with_no_outer_waters_kJ_per_mol": -73.5}, {"hydrogen_bonds_given_to_the_outer_waters": 0, "hydrogen_bonds_taken_from_them": 4, "ωB97M-V_charge_on_them_e": -0.35, "ωB97M-V_chemical_potential_less_that_with_no_outer_waters_kJ_per_mol": -68.4}, {"hydrogen_bonds_given_to_the_outer_waters": 0, "hydrogen_bonds_taken_from_them": 4, "ωB97M-V_charge_on_them_e": -0.33, "ωB97M-V_chemical_potential_less_that_with_no_outer_waters_kJ_per_mol": -70.5}]}, {"species": "[CeF₄(H₂O)₃]⁻", "spin": "doublet", "spins_tried": ["doublet"], "ωB97M-V_⟨S²⟩": 0.751, "coordination_number": 7, "shape": "distorted capped trigonal prismatic", "opposite_each_other": ["H₂O and H₂O"], "bonds_to_the_centre": [{"donor": "F", "B3LYP-D4_lengths_Å": [2.248, 2.289, 2.293, 2.307], "ωB97M-V_bond_orders": [0.64, 0.56, 0.56, 0.53]}, {"donor": "H₂O", "B3LYP-D4_lengths_Å": [2.784, 2.787, 2.942], "ωB97M-V_bond_orders": [0.18, 0.19, 0.14]}], "ωB97M-V_charges_e": {"Ce": 1.41, "F, on average": -0.64, "H₂O, on average": 0.05}, "ωB97M-V_spin_on_the_centre": 1.0, "most_positive_proton": {"on": "O", "ωB97M-V_charge_e": 0.417, "B3LYP-D4_bond_length_Å": 0.97}, "ωB97M-V_levels_eV": {"highest filled": -7.814, "lowest empty": 0.503}, "ωB97M-V_dipole_D": 2.66, "ωB97M-V_SMD_solvation_energy_kJ_per_mol": -312.5, "B3LYP-D4_zero_point_energy_kJ_per_mol": 198.3, "symmetry_number": 0.5, "searched": {"relaxations by the learned potential": 699, "constitutions ranked by DFT": 39, "forms that DFT began to relax": 23}, "other_forms": [{"form": "[CeF₄(H₂O)₂]⁻", "spin": "doublet", "shape": "octahedral", "donors": {"F": 4, "H₂O": 2}, "free_energy_above_it_with_no_outer_waters_kJ_per_mol": {"ωB97M-V": -9.6, "PBE0-D3(BJ)": -13.3, "r²SCAN-D4": -7.5, "LC-ωPBE-D3(BJ)": -15.4}}, {"form": "[CeF₄(H₂O)]⁻", "spin": "doublet", "shape": "trigonal bipyramidal", "donors": {"F": 4, "H₂O": 1}, "free_energy_above_it_with_no_outer_waters_kJ_per_mol": {"ωB97M-V": -16.4, "PBE0-D3(BJ)": -22.5, "r²SCAN-D4": -9.8, "LC-ωPBE-D3(BJ)": -27.8}}], "B3LYP-D4_harmonic_wavenumbers_cm⁻¹": "11i 31 43 53 67 70 71 80 82 86 97 160 178 190 244 256 261 314 317 320 326 337 361 376 590 598 714 1564 1570 1586 3511 3609 3622 3816 3817 3820", "B3LYP-D4_atoms_Å": "Ce 0.000 0.000 0.000; F -0.533 -1.464 -1.677; F 2.220 0.520 -0.242; F -1.035 -0.908 1.776; F -0.611 2.150 0.573; O -0.272 1.055 -2.562; O 1.865 -1.938 0.729; O -2.738 0.969 -0.468; H -3.337 0.632 0.215; H 1.961 -2.057 1.687; H -0.397 0.108 -2.775; H 0.583 1.289 -2.955; H -2.223 1.679 -0.024; H 2.478 -1.211 0.499", "forms_compared_with_outer_waters": {"about": "Each is from its own search, and as DFT left it. Their free energies are by ωB97M-V and the learned potential's vibrations, and are unsure by about 10 kJ/mol. ", "forms": [{"form": "[CeF₄(H₂O)₃]⁻", "spin": "doublet", "shape": "capped trigonal prismatic", "donors": {"F": 4, "H₂O": 3}, "free_energy_kJ_per_mol": 0}, {"form": "[CeF₄(H₂O)₄]⁻", "spin": "doublet", "shape": "dodecahedral", "donors": {"F": 4, "H₂O": 4}, "free_energy_kJ_per_mol": 9}, {"form": "[CeF₄(H₂O)₂]⁻", "spin": "doublet", "shape": "octahedral", "donors": {"F": 4, "H₂O": 2}, "free_energy_kJ_per_mol": 12}]}, "its_clusters_with_outer_waters": [{"hydrogen_bonds_given_to_the_outer_waters": 5, "hydrogen_bonds_taken_from_them": 8, "ωB97M-V_charge_on_them_e": -0.24, "B3LYP-D4_bonds_to_the_centre_Å": {"F": [2.3, 2.302, 2.342, 2.366], "H₂O": [2.599, 2.68, 2.696]}, "ωB97M-V_chemical_potential_less_that_with_no_outer_waters_kJ_per_mol": -56.2}], "the_first_cluster's_B3LYP-D4_atoms_Å": "Ce 0.000 0.000 0.000; F -0.773 -1.627 -1.430; F 1.918 -0.171 -1.333; F -1.006 -1.191 1.693; F 0.388 2.056 1.105; O -0.508 1.631 -2.065; O 1.974 -0.693 1.542; O -2.509 0.952 0.255; H -2.885 0.932 1.148; H 1.784 -0.493 2.491; H -1.293 2.181 -1.856; H 0.226 2.292 -2.149; H -2.600 1.881 -0.068; H 2.775 -0.152 1.343; O -0.081 4.400 -0.013; H 0.490 4.290 -0.803; H 0.086 3.561 0.486; O 4.116 1.088 1.219; H 4.051 1.444 0.307; H 3.607 1.719 1.775; O -1.267 0.165 3.901; H -1.230 -0.346 3.047; H -1.591 1.045 3.654; O 2.311 2.508 2.796; H 1.553 2.417 2.157; H 2.320 3.435 3.076; O 1.501 0.183 4.138; H 1.799 1.074 3.851; H 0.516 0.235 4.135; O 3.515 1.889 -1.424; H 2.912 1.101 -1.375; H 3.992 1.754 -2.276; O 4.389 1.242 -4.002; H 3.572 0.688 -4.103; H 4.280 1.970 -4.632; O 2.186 -0.389 -3.968; H 1.320 -0.063 -4.304; H 2.075 -0.371 -2.987; O -0.403 0.497 -4.569; H -0.491 1.215 -5.213; H -0.527 0.927 -3.688; O 1.483 3.518 -2.168; H 1.686 3.911 -3.029; H 2.292 3.005 -1.902; O -3.294 -0.832 -1.829; H -2.388 -1.222 -1.790; H -3.251 -0.172 -1.109; O -2.390 3.365 -0.955; H -1.624 3.900 -0.612; H -3.058 3.989 -1.275"}], "run_times": ["a search by a learned potential (OrbMol-v2, with a cheap continuum), with single points by B3LYP-D4 in C-PCM water in PySCF, 3 runs (3 to 19 atoms): 18 to 422 s each on 8 vCPUs (AMD EPYC).", "relaxation of the likeliest forms by B3LYP-D4 in C-PCM water, in PySCF, 2 runs (16 atoms): 380 to 1,431 s each on 8 vCPUs (AMD EPYC).", "a search by a learned potential (OrbMol-v2, with a cheap continuum), with single points and forces by B3LYP-D4 in C-PCM water in PySCF, 2 runs (20 to 22 atoms): 714 to 818 s each on 8 vCPUs (AMD EPYC).", "relaxation of the likeliest forms by B3LYP-D4 in C-PCM water, in PySCF, 6 runs (17 to 22 atoms): 292 to 1,556 s each on 16 vCPUs (AMD EPYC).", "a search by a learned potential (OrbMol-v2, with a cheap continuum and a closed-shell stand-in for the centre), with single points by B3LYP-D4 in C-PCM water in PySCF, 2 runs (17 to 22 atoms): 470 to 769 s each on 8 vCPUs (AMD EPYC).", "a search by a learned potential (OrbMol-v2, with a cheap continuum and a closed-shell stand-in for the centre), with single points and forces by B3LYP-D4 in C-PCM water in PySCF, 2 runs (20 to 22 atoms): 820 to 1,226 s each on 8 vCPUs (AMD EPYC).", "relaxation of the likeliest forms by B3LYP-D4 in C-PCM water, in PySCF (3 atoms): 17 s on 4 vCPUs (AMD EPYC).", "vibrations by B3LYP-D4 in C-PCM water, in PySCF (3 atoms): 5 s on 4 vCPUs (AMD EPYC).", "def2-TZVPD single points in PySCF, in four functionals in SMD water, and in ωB97M-V also in C-PCM and a vacuum, 14 runs (1 to 16 atoms): 8 to 687 s each on 4 vCPUs (AMD EPYC, Intel Xeon).", "vibrations by B3LYP-D4 in C-PCM water, in PySCF, 6 runs (8 to 16 atoms): 128 to 341 s each on 16 vCPUs (AMD EPYC, Intel Xeon).", "a search for forms with more bound waters by a learned potential (OrbMol-v2, with a cheap continuum), with single points by B3LYP-D4 in C-PCM water in PySCF, 2 runs (17 to 22 atoms): 188 to 266 s each on 8 vCPUs (Intel Xeon).", "a search of outer waters by a learned potential (OrbMol-v2, with a cheap continuum), 10 runs (37 to 58 atoms): 409 to 1,129 s each on 32 vCPUs (AMD EPYC, Intel Xeon).", "relaxation with outer waters by B3LYP-D4 in C-PCM water, in PySCF, 6 runs (52 to 58 atoms): 1,085 to 3,835 s each on 32 vCPUs (AMD EPYC, Intel Xeon).", "a search of outer waters by a learned potential (OrbMol-v2, with a cheap continuum), with a closed-shell stand-in for the centre, 7 runs (44 to 58 atoms): 677 to 1,320 s each on 32 vCPUs (AMD EPYC, Intel Xeon).", "def2-TZVPD single points in PySCF, in three functionals in SMD water, 3 runs (52 to 58 atoms): 785 to 1,040 s each on 32 vCPUs (AMD EPYC).", "relaxation with outer waters by B3LYP-D4 in C-PCM water, in PySCF, 11 runs (37 to 50 atoms): 219 to 3,243 s each on 16 vCPUs (AMD EPYC, Intel Xeon).", "def2-TZVPD single points in PySCF, in three functionals in SMD water, 4 runs (44 to 50 atoms): 1,239 to 1,789 s each on 16 vCPUs (AMD EPYC).", "vibrations with outer waters by B3LYP-D4 in C-PCM water, in PySCF, 18 runs (37 to 58 atoms): 590 to 4,006 s each on 32 vCPUs (AMD EPYC, Intel Xeon).", "single point by B3LYP-D4 in C-PCM water, in PySCF (1 atoms): 10 s on 4 vCPUs (AMD EPYC).", "def2-TZVPD single points in PySCF, in three functionals in SMD water, 3 runs (37 atoms): 510 to 528 s each on 8 vCPUs (AMD EPYC)."]}